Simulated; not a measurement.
{"formula": "LaBiIn2Te4", "space_group": "P2/m", "property": "lattice thermal conductivity", "of": {"temperature_K": 300}, "method": {"name": "the phonons' Boltzmann equation with three-phonon, four-phonon and isotope scattering but none by electrons, and wave-like tunnelling between branches, on forces from r²SCAN+rVV10", "program": "The DFT code, phono3py 4.13 and FourPhonon 1.3, with our own scripts for the force constants", "known_error": "In our tests near 300 K, some in PBEsol, crystals that were too anharmonic for this method or had imaginary modes came out at 0.3 to 4 times the measured value."}, "notes": ["The crystal is taken as perfectly ordered, and any mixing of its elements on one kind of site, as in a solid solution, would usually lower the conductivity, and greatly if their masses differ widely.", "An element's sites are numbered in the order in which the structure lists them.", "The supercells' electrons are smeared by 0.2 eV, which weakens any anomaly that comes from the Fermi surface.", "Wavevectors q are in the reciprocal axes of the conventional cell.", "The vibrations are calculated without spin–orbit coupling, which can shift them with such heavy atoms."], "caution": "Some of these results are doubtful; see the notes after them.", "structure": {"cell": {"a": 7.919, "b": 4.547, "c": 8.184, "beta": 108.73}, "sites": [["La", "1a", 0, 0, 0], ["Bi", "1e", 0.5, 0.5, 0], ["In", "1f", 0, 0.5, 0.5], ["In", "1g", 0.5, 0, 0.5], ["Te", "2m", 0.2576, 0, 0.7638], ["Te", "2n", 0.2474, 0.5, 0.2367]], "relaxed_in": "r²SCAN+rVV10", "starting_structure": "a calculated one from the Alexandria database"}, "values": {"conductivity_W_per_m_K": null}, "ground_state": {"method": "r²SCAN+rVV10", "program": "dft", "energy_above_hull_meV_per_atom": 113, "magnetic_order": "none"}, "notes_on_the_results": {"notes": ["The conductivity isn't settled, since at 300 K the calculated widths of its phonons are on average 8.2% of their frequencies, and we trust this perturbation theory only up to 8%. Without four-phonon scattering, whose calculated rates are unsure once they are so high, the mean width would be 4.7%. The fitted force constants give no imaginary phonon.", "The solution itself came to 0.68 W/(m K), as a mean over directions. That and the figures below may be far off, and count as no values. In our tests, crystals that were too anharmonic mostly came out at 0.4 to 0.9 times their measured conductivities, but CuI at 4 times. The force constants were fitted to the forces in 178 randomly displaced supercells, without the long-range forces of Born charges, which need a gap.", "By direction, the solution came to 0.68 W/(m K) along a, 0.76 along b and 0.64 along c, and its principal values are 0.57, 0.71 and 0.76. The lowest lies 26° from the normal to a and b.", "In r²SCAN+rVV10 the crystal has no gap, or one of under 0.1 eV. Heat that electrons carry, which is most of a good metal's, is left out, and so is their scattering of phonons. In our test, InAs, InSb and black phosphorus, whose calculated gaps are under 0.1 eV, came within 13% of their measured conductivities. Cu, TiC and θ-TaN came within 15% of the lattice's part in published calculations that have that scattering, but W was 4 times as high. Al was about 2 to 3.5 times as high as published even without it. TiN, HfN, TaC and NbC, which were checked for their high values, were 4 to 9 times as high as published lattice parts.", "The heat capacity is 1.17 MJ/(m³ K). In displacements as large as classical thermal motion's, the cubic forces are 26% of the harmonic ones. The strongest bonds set that figure, which says little of a loosely held atom. Over all the modes, most of which carry little heat, the phonons' widths are on average 8.2% of their frequencies, and would be 4.7% without four-phonon scattering. Four-phonon collisions make 23% of the scattering of those that carry the heat.", "Half of the heat is carried by phonons below 30 cm⁻¹, and nine tenths below 76, in a spectrum that reaches 143. Half is carried by free paths of over 4.8 nm, in modes that hold 3.5% of the heat capacity. Half is carried by phonons that are faster than 1.3 km/s, and half by those that live longer than 3.1 ps. These medians follow whichever modes still carry the heat, so more scattering can raise them.", "By frequency, in steps of 20 cm⁻¹ from zero, the shares of the heat are 28, 40, 14, 9, 4 and 1%, with 5% above 120. By branch, counted from the lowest at each wavevector, the first 6 carry 27, 20, 13, 7, 5 and 2%, and the other 18 together 24%.", "These are the 8 modes with the largest shares of the heat on this mesh of 1,377 wavevectors, each with its number of equivalent wavevectors, its frequency, speed and lifetime, and their joint share: branch 1 at q = (0, 1/17, 1/9), ×4, 7 cm⁻¹, 1.3 km/s, 56 ps, 1.4%; branch 2 at q = (1/9, 0, −1/9), ×2, 7 cm⁻¹, 1.1 km/s, 110 ps, 1.2%; branch 2 at q = (0, 1/17, 1/9), ×4, 11 cm⁻¹, 2.9 km/s, 10 ps, 1.1%; branch 1 at q = (1/9, 0, −1/9), ×2, 6 cm⁻¹, 1.1 km/s, 110 ps, 1.1%; branch 3 at q = (1/9, 0, 0), ×2, 13 cm⁻¹, 2.6 km/s, 20 ps, 1.1%; branch 3 at q = (0, 1/17, 0), ×2, 13 cm⁻¹, 2.9 km/s, 17 ps, 1.0%; branch 1 at q = (1/9, 1/17, 0), ×4, 7 cm⁻¹, 1.2 km/s, 52 ps, 1.0%; branch 2 at q = (1/9, 1/17, 0), ×4, 12 cm⁻¹, 2.7 km/s, 7.4 ps, 0.7%. The modes nearest Γ also stand for the longer waves that the mesh misses, so their shares, and those of the lowest frequencies, depend on the mesh. The four-phonon rates are sampled at random, so the lifetime and share of a mode that is scattered mostly that way can be far off.", "It would be 31% higher without four-phonon scattering, the same with one isotope of each element, and 1% lower by relaxation times, which treat every collision as resisting the flow. Tunnelling between modes gives 28% of it, or 0.19 W/(m K), which is left out of the shares of the heat above. Our own correction for the longest sound waves, which phono3py's mesh samples poorly, gives 5% of the conductivity. In grains of 100 nm, whose walls scatter every phonon, it is 0.63 W/(m K), or 93% as much. That includes 0.19 W/(m K) of tunnelling, which was calculated again with the walls' scattering added to the modes' widths. Of the heat in those grains, tunnelling aside, half is carried below 32 cm⁻¹ and nine tenths below 81, and the lowest three branches carry 57%. With tunnelling, the conductivity within such a grain is 0.62 W/(m K) along a, 0.70 along b and 0.60 along c. Tunnelling isn't calculated again for the mean values without four-phonon scattering and with one isotope of each element, but is held at 0.19 W/(m K).", "By the fitted force constants, the lowest optical mode at Γ is 23 cm⁻¹, moving the atoms mostly along b, with 49% of its kinetic energy on Bi, 18% on Te (18% on Te2), 18% on In and 15% on La; and the lowest mode of the waves that double the cell, at q = (1/2, 0, 1/2), is 18 cm⁻¹, with 50% of its kinetic energy on Te (38% on Te2 and 12% on Te1), 27% on La and 24% on In (24% on In2). Under 40 cm⁻¹ the fit can be off by tens of cm⁻¹, and can hide a weak instability. A mode can be low because its atoms are heavy, so these shares needn't show which atom is held most loosely.", "At 300 K its phonons are strongly damped. Heat then also shifts their frequencies, which is left out, and can change the value by a third or more.", "A separate calculation of its harmonic spectrum, by frozen waves, found no imaginary mode at its own wavevectors.", "The remaining notes are on the crystal's structure and ground state.", "Spin–orbit coupling takes the ground state's density of states at the Fermi level from 0.03 to 0.11 per eV per atom."]}, "run_times": {"this_property": ["Drawing of randomly displaced supercells: 1 s on 4 vCPUs (AMD EPYC).", "r²SCAN+rVV10 single point, 182 runs: from 13 s (32 atoms, 12 k-points) to 79 s (40 atoms, 36 k-points) on 16 vCPUs, summing to 83 min.", "phono3py and FourPhonon, phonon Boltzmann transport with three-phonon scattering and randomly sampled four-phonon processes, after a fit of force constants to given forces (8 atoms, 1,377 three-phonon q-points): 7.5 min on 16 vCPUs (AMD EPYC).", "Together these used 24 vCPU-hours."]}}